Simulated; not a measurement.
{"formula": "Ba6N3HCl2", "space_group": "P-3m1", "property": "relaxed structure and formation energy", "method": {"name": "r²SCAN+rVV10", "program": "dft"}, "notes": ["A learned potential took the relaxation's first steps, and DFT finished it. No distortion of lower symmetry was looked for, except any that an order of spins or orbitals brings, so the crystal may be unstable against one.", "The hull is built from a list of measured and predicted phases of these elements, in the same method. Most of those were relaxed by a learned potential and then loosely by DFT, which in a few left the potential's cell as it was.", "A label such as Ba1 counts that element's sites, in the structure's order.", "The formation energy is relative to bcc Ba, N₂ molecules, H₂ molecules and Cl₂ molecules.", "Our list of phases has no other structure of this formula, so none was compared.", "The gap in r²SCAN+rVV10 is typically 20 to 30% too narrow, by our tests."], "structure": {"cell": {"a": 4.046, "c": 22.015}, "sites": [["Ba", "2c", 0, 0, 0.2792], ["Ba", "2d", "1/3", "2/3", 0.0672], ["Ba", "2d", "1/3", "2/3", 0.5861], ["N", "1a", 0, 0, 0], ["N", "2d", "1/3", "2/3", 0.346], ["H", "1b", 0, 0, 0.5], ["Cl", "2d", "1/3", "2/3", 0.8268]], "relaxed_in": "r²SCAN+rVV10", "before_relaxation": {"source": "a calculated one, made by putting other elements into a structure from the Materials Project or the Crystallography Open Database and relaxing it with the learned potential PET-OMat", "space_group": "P-3m1", "cell": {"a": 4.123, "c": 22.298}, "sites": [["Ba", "2c", 0, 0, 0.2788], ["Ba", "2d", "1/3", "2/3", 0.0671], ["Ba", "2d", "1/3", "2/3", 0.5869], ["N", "1a", 0, 0, 0], ["N", "2d", "1/3", "2/3", 0.3455], ["H", "1b", 0, 0, 0.5], ["Cl", "2d", "1/3", "2/3", 0.8267]]}}, "values": {"formation_energy_eV_per_atom": -1.347, "energy_above_hull_meV_per_atom": 7, "cohesive_energy_eV_per_atom": 4.07, "band_gap_eV": 1.21, "gap_is_direct": false, "least_direct_gap_eV": 1.24, "density_g_per_cm3": 4.99, "volume_Å3_per_atom": 26.01, "magnetic_order": "none", "dimensions_of_bonding": 3, "is_polar": false, "nearest_neighbours_Å": {"Ba–N": 2.76, "Ba–H": 3.01, "Ba–Cl": 3.3}, "neighbours": {"Ba1 and Ba2": "3 N at 2.76 to 2.77 Å and 3 Cl at 3.30 Å [BaN₃Cl₃ octahedron, angles 76 to 95°]", "Ba3": "3 N at 2.77 Å and 3 H at 3.01 Å [BaN₃H₃ octahedron, uneven bonds, angles 84 to 94°]", "N1 and N2": "6 Ba at 2.76 to 2.77 Å", "H": "6 Ba at 3.01 Å", "Cl": "6 Ba at 3.30 Å"}, "shortest_distances_of_other_pairs_Å": {"Ba–Ba": 3.77}, "lowest_mixture_of_other_formulas": [{"formula": "Ba2NCl", "space_group": "R-3m", "share_of_atoms": 0.667, "formation_energy_eV_per_atom": -1.664, "structure_is_from": "the Materials Project"}, {"formula": "Ba2NH", "space_group": "P-3m1", "share_of_atoms": 0.333, "formation_energy_eV_per_atom": -0.735, "structure_is_from": "OQMD"}], "energy_above_that_mixture_meV_per_atom": 7}, "notes_on_the_results": {"notes": ["Through their 3 N and 3 Cl, Ba1 and Ba2 each share edges with 12 Ba, and corners with 6 Ba (Ba–N/Cl–Ba 180°). Through its 3 N and 3 H, Ba3 shares edges with 12 Ba, and corners with 6 Ba (Ba–N/H–Ba 180°).", "The Ba₂NH in the mixture lies 19 meV per atom below a measured form, which is in space group R-3m (COD 4030485).", "No moments survive from a start with parallel spins.", "The band gap is indirect, from L to M. At their nearest, the two edges' k-points lie 0.14 Å⁻¹ apart. The least direct gap lies at a point near k = (0.47, 0, 0.2). Here k is in the reciprocal axes of the conventional cell."], "on_the_method": {"known_error": "On compounds with a large volume per atom in our tests, it missed measured formation enthalpies by 0.06 eV per atom and volumes by 1.7% on average. Its competing phases and elements may have used any of our builds. Put on one zero, their energies agreed within 0.13 meV per atom in nine of ten, but about one magnetic run in fifty ended in another state."}}, "run_times": {"relaxation_and_ground_state": ["The learned potential PET-MAD, first guess at the structure, which DFT may not use (12 atoms): 9 s on 4 vCPUs (Intel Xeon).", "r²SCAN+rVV10 single point (12 atoms, 36 k-points, spin-polarised): 19 s on 4 vCPUs (Intel Xeon).", "r²SCAN+rVV10 relaxation (12 atoms, 36 k-points, 6 steps): 21 s on 4 vCPUs (Intel Xeon).", "r²SCAN+rVV10 relaxation (12 atoms, 162 k-points, 2 steps): 7 s on 16 vCPUs (Intel Xeon).", "r²SCAN+rVV10 single point with band energies, 3 runs (12 atoms, 36 k-points): from 7 s (bands at 15 k-points) to 20 s (bands at 34 k-points) on 4 vCPUs, summing to 41 s.", "Together these used 7.9 vCPU-minutes."]}}